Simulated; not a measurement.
{"formula": "PrPt4In", "space_group": "F-43m", "property": "plasma frequency and Fermi velocity", "method": {"name": "r²SCAN", "program": "Our DFT code and BoltzTraP2 26.3.1", "known_error": "In our tests on 28 metals, its plasma frequencies missed the measured ones by 13% in the median and were mostly too high, most of all in the magnets Fe and FeSn, at 1.7 and 2.6 times the measured."}, "notes": ["BoltzTraP2 interpolated the bands from 72 irreducible k-points. The sums over the Fermi surface are at 300 K, without spin–orbit coupling. The plasma frequency is Drude's, unscreened. All electrons are taken to have one mean free path λ, which isn't calculated. Correlations that make electrons heavier are left out.", "The remaining notes are on the crystal's structure and ground state.", "Pr is calculated as trivalent, with its 4f electrons held in the core, so their moment and levels are left out. Its PAW file is pslibrary's, regenerated with an added f projector that was set by agreement with VASP.", "The ground state's values with spin–orbit coupling are our DFT code's without it, plus the changes that VASP finds in r²SCAN, since our DFT code can't add it with our PAW files that hold 4f electrons in the core."], "values": {"plasma_frequency_eV": 3.44, "rms_fermi_velocity_1e5_m_per_s": 3.99, "resistivity_times_mean_free_path_1e-16_ohm_m2": 17.5}, "structure": {"cell": {"a": 7.674}, "sites": [["Pr", "4a", 0, 0, 0], ["Pt", "16e", 0.6243, 0.6243, 0.6243], ["In", "4c", 0.25, 0.25, 0.25]], "relaxed_in": "r²SCAN", "starting_structure": "a calculated one from the Materials Project"}, "ground_state": {"method": "r²SCAN", "program": "our DFT code", "energy_above_hull_meV_per_atom": 0, "magnetic_order_without_4f_moments": "none"}, "notes_on_the_results": {"notes": ["On their own k-mesh, these sums have 0.53 states per eV and atom at the Fermi level."]}, "run_times": {"this_property": ["Our DFT code, r²SCAN single point with band energies, 3 runs (6 atoms, 432 k-points): from 14 s (bands at 35 k-points) to 30 s (bands at 320 k-points) on 4 vCPUs (AMD EPYC), summing to 62 s.", "BoltzTraP2, band interpolation and Boltzmann transport, 2 runs (6 atoms, 3 bands): 5 s (35 irreducible k-points) and 6 s (72 irreducible k-points) on 4 vCPUs (AMD EPYC).", "Together these used 4.9 vCPU-minutes."]}}